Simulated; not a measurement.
{"formula": "Sr2IrGa", "space_group": "R3m", "property": "Mössbauer parameters", "of": {"nucleus": "193Ir"}, "method": {"name": "r²SCAN+rVV10", "program": "dft", "known_error": "These runs use's own PAW data, which differ from the ground state's."}, "notes": ["Spin–orbit coupling is left out, which can move the gradients at and beside Ir. In our tests it moved some heavy elements' by next to nothing, and Bi's in Bi₂Se₃ by over half."], "structure": {"cell": {"a": 4.289, "c": 24.413}, "sites": [["Sr", "3a", 0, 0, 0], ["Sr", "3a", 0, 0, 0.1702], ["Ir", "3a", 0, 0, 0.4182], ["Ga", "3a", 0, 0, 0.7518]], "relaxed_in": "r²SCAN+rVV10", "starting_structure": "a calculated one from the Open Quantum Materials Database"}, "values": {"sites": {"Ir": {"isomer_shift_mm_per_s": 1.29, "quadrupole_splitting_mm_per_s": 2.32, "Vzz_1e21_V_per_m2": 15.0, "asymmetry": 0, "Vzz_axis": "along c"}}}, "ground_state": {"method": "r²SCAN+rVV10", "program": "dft", "energy_above_hull_meV_per_atom": 0, "magnetic_order": "none"}, "notes_on_the_results": {"notes": ["The parameters are for atoms at rest. Velocities are for the γ ray of 73 keV. The splitting has the sign of eQVzz, for the ground level's tabulated quadrupole moment Q of +751 mb (Stone, IAEA, INDC(NDS)-0833, 2021).", "By Löwdin's projections in the DFT code, Ir's d orbitals hold 8.23 electrons, and dxy + dx²−y² − (dxz + dyz)/2 − dz² is −0.14, with z along the axis of Vzz. These counts move charge from anions to cations, so they compare only between sites with like neighbours, and to about 0.03 electron. A positive imbalance makes Vzz more positive, but uneven p orbitals, which aren't counted, often outweigh it.", "The isomer shift is against Ir metal, from the density at the nucleus by a straight line that is fitted to the measured shifts of 7 sites. So few sites make the known error itself unsure, and five of them are complex ions, which we calculated in salts of our own choice."]}, "run_times": {"this_property": ["r²SCAN+rVV10 single point with electric field gradients (4 atoms, 8,788 k-points): 2.0 min on 4 vCPUs (Intel Xeon).", "r²SCAN+rVV10 single point with electric field gradients on a coarser k-mesh as a check (4 atoms, 3,200 k-points): 44 s on 4 vCPUs (Intel Xeon).", "r²SCAN+rVV10 single point (4 atoms, 2,048 k-points): 44 s on 4 vCPUs (AMD EPYC).", "Together these used 14 vCPU-minutes."]}}